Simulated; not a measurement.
{"formula": "As2Te2S", "space_group": "R-3m", "property": "Seebeck coefficient against doping and temperature", "of": {"carriers": "electrons"}, "method": {"name": "Boltzmann equation at a constant relaxation time, on HSE06's bands with spin–orbit coupling, as our own script fitted them to its levels and r²SCAN's", "program": "The DFT code and BoltzTraP2 26.3.1", "known_error": "In our tests on 16 doped crystals with gaps under 1 eV in r²SCAN, it missed 66 measured coefficients by 20 μV/K in the median, and nine in ten by under 70. Our checks add no k-points between the lines that a note describes, so a value can occasionally be off by several times what they show, above all where many bands cross near an edge, as in a supercell."}, "notes": ["Each mass is that of one parabolic band with as many electrons and the same conductivity or Seebeck coefficient. Those are of the electrons alone, and count the undoped crystal's own among them.", "The values without an axis are for grains of all orientations side by side.", "While one sign of carrier conducts, the coefficient depends on how the relaxation time changes with energy, and not on its length. The second set of values has scattering in proportion to the density of states, which in doped crystals missed measurements by more, nearly always falling short, and sometimes had the wrong sign.", "Doping only moves the Fermi level in the static crystal's bands, which is crude at 10²¹ per cm³. Phonon drag and polarons are left out, and whether the crystal can be so doped or so heated isn't calculated.", "The remaining notes are on the crystal's structure and ground state.", "Without spin–orbit coupling, a narrow gap in r²SCAN+rVV10 of a compound of Sb, Te, Hg or Tl can be too wide as well as too narrow.", "With spin–orbit coupling a gap in r²SCAN+rVV10 is usually too narrow, so it needn't be nearer the real one than the gap without."], "caution": "Some of these results are doubtful; see the notes after them.", "structure": {"cell": {"a": 3.903, "c": 29.137}, "sites": [["As", "6c", 0, 0, 0.3868], ["Te", "6c", 0, 0, 0.224], ["S", "3a", 0, 0, 0]], "relaxed_in": "r²SCAN+rVV10", "starting_structure": "a calculated one from the Alexandria database"}, "values": {"net_doping_per_cm3": [1e+18, 1e+19, 1e+20, 1e+21], "seebeck_coefficient_microvolt_per_K": {"300 K": [-262, -118, -74, null], "600 K": [-416, -244, -139, -93], "900 K": [-416, -353, -212, -130]}, "seebeck_coefficient_with_scattering_by_density_of_states_microvolt_per_K": {"300 K": [-192, -37, -5, null], "600 K": [-294, -113, -17, -6], "900 K": [-359, -189, -50, -10]}, "seebeck_coefficient_by_axis_microvolt_per_K": {"a": {"300 K": [-263, -118, -74, null], "600 K": [-416, -244, -137, -87], "900 K": [-431, -348, -206, -122]}, "c": {"300 K": [-252, -112, -71, null], "600 K": [-417, -252, -170, -130], "900 K": [-263, -403, -280, -174]}}, "conductivity_over_relaxation_time_1e18_per_ohm_m_s": {"300 K": [0.2, 1.7, 11, null], "600 K": [0.15, 1.3, 9.7, 74], "900 K": [0.14, 1.1, 9.0, 70]}, "conductivity_over_relaxation_time_by_axis_1e18_per_ohm_m_s": {"a": {"300 K": [0.29, 2.3, 15, null], "600 K": [0.2, 1.9, 14, 96], "900 K": [0.2, 1.5, 12, 89]}, "c": {"300 K": [0.045, 0.33, 2.1, null], "600 K": [0.03, 0.27, 2.0, 31], "900 K": [0.039, 0.25, 2.3, 31]}}, "undoped_seebeck_coefficient_microvolt_per_K": {"600 K": -231, "900 K": -134}, "undoped_seebeck_coefficient_with_scattering_by_density_of_states_microvolt_per_K": {"600 K": -636, "900 K": -413}, "undoped_seebeck_coefficient_by_axis_microvolt_per_K": {"a": {"600 K": -324, "900 K": -192}, "c": {"600 K": 372, "900 K": 235}}, "undoped_conductivity_over_relaxation_time_1e18_per_ohm_m_s": {"600 K": 0.0031, "900 K": 0.083}, "undoped_conductivity_over_relaxation_time_by_axis_1e18_per_ohm_m_s": {"a": {"600 K": 0.004, "900 K": 0.11}, "c": {"600 K": 0.0012, "900 K": 0.034}}, "undoped_carriers_of_each_sign_per_cm3": {"600 K": 1.4e+16, "900 K": 5e+17}, "fermi_level_above_the_conduction_band_bottom_eV": {"300 K": [-0.01, 0.09, 0.23, null], "600 K": [-0.1, 0.03, 0.21, 0.49], "900 K": [-0.22, -0.05, 0.16, 0.46]}, "conductivity_mass_in_electron_masses": {"300 K": [0.14, 0.17, 0.27, null], "600 K": [0.19, 0.21, 0.29, 0.38], "900 K": [0.26, 0.26, 0.31, 0.4]}, "seebeck_mass_in_electron_masses": {"300 K": [0.16, 0.2, 0.55, null], "600 K": [0.27, 0.32, 0.59, 1.6], "900 K": [0.49, 0.52, 0.76, 1.7]}, "highest_power_factor_over_relaxation_time_1e10_W_per_m_K2_s": {"300 K": 18, "600 K": 64, "900 K": 120}, "doping_at_that_power_factor_per_cm3": {"300 K": 8e+20, "600 K": 1e+21, "900 K": 1e+21}, "seebeck_coefficient_at_that_power_factor_microvolt_per_K": {"300 K": -53, "600 K": -93, "900 K": -130}, "with_a_coefficient_of_at_least_100_microvolt_per_K": {"highest_power_factor_over_relaxation_time_1e10_W_per_m_K2_s": {"300 K": 2.8, "600 K": 56}, "doping_at_that_power_factor_per_cm3": {"300 K": 2e+19, "600 K": 7e+20}, "seebeck_coefficient_at_that_power_factor_microvolt_per_K": {"300 K": -100, "600 K": -100}}, "gap_of_these_bands_eV": 0.81}, "ground_state": {"method": "r²SCAN+rVV10", "program": "dft", "energy_above_hull_meV_per_atom": 31, "magnetic_order": "none"}, "notes_on_the_results": {"notes": ["The bands are r²SCAN's, corrected by a fit to HSE06's own levels at 49 k-points. Near the edges the fit misses a point that is left out of it by about 5 meV, on average.", "The bands have a gap of 0.81 eV, against a gap of 0.60 eV in r²SCAN with spin–orbit coupling.", "Within 0.3 eV of their bottom, the conduction bands have minima at Γ (one valley).", "The sums count the calculated bands' states within 1.2 eV of the band edges, with BoltzTraP2's limit on the Fermi function's argument (fd._FD_XMAX) set to 60. For the second set, our script finds the mean squared velocity at each energy in bins of 0.005 meV, on up to eight randomly shifted k-meshes.", "BoltzTraP2 interpolated the bands from 1,250 k-points that symmetry leaves distinct, and misses further points near the edges by about 1 meV. The crystal's lattice planes lie up to 9.7 Å apart, so each k-point near a band edge was put on a line of 12 across the zone, at right angles to those planes. As a check, the sums were repeated with lines of half as many, and with a Fourier series that is smoother from one line to the next, each time with other random shifts. That changes the given tables of Seebeck coefficients and conductivities by 1% or less, with a coefficient's size taken as at least 86 μV/K and at most 500.", "The undoped crystal's own electrons and holes change the coefficient by 10 μV/K or more up to 10¹⁸ per cm³ at 900 K, and the second set's often at heavier doping and lower temperature too. Those values hang on the gap, and on giving electrons and holes the same relaxation time.", "The undoped values hang on the gap, and the coefficient above all on the assumption that electrons and holes have the same relaxation time. At 600 K they hold only for a perfect crystal, since a real one's defects can outnumber so few carriers. At 300 K so few carriers cross the gap that they aren't given.", "A null Seebeck coefficient at one doping is where the Fermi level would lie over 0.5 eV beyond the gap, which wasn't calculated.", "The highest power factor is sought among the dopings of 10¹⁷ to 10²¹ per cm³ that give the coefficient the carriers' own sign, and leave the Fermi level within 0.5 eV of the gap. At 600 and 900 K it is still rising at one of those limits. At 300 and 600 K its coefficient is under 100 μV/K in size, so the carriers' own conduction of heat would leave a poor thermoelectric."]}, "run_times": {"this_property": ["r²SCAN single point, 2 runs (5 atoms): 6 s (100 k-points) and 7 s (432 k-points) on 4 vCPUs.", "r²SCAN single point with band energies, 3 runs (5 atoms, 242 k-points): from 7 s (bands at 38 k-points) to 11 s (bands at 105 k-points) on 4 vCPUs (AMD EPYC), summing to 26 s.", "r²SCAN+SOC single point with band energies, 9 runs (5 atoms, 169 k-points): from 9 s (bands at 153 k-points) to 23 s (bands at 181 k-points) on 16 vCPUs, summing to 2.1 min.", "r²SCAN+SOC single point with band energies, 3 runs (5 atoms, 169 k-points): from 12 s (bands at 8 k-points) to 21 s (bands at 27 k-points) on 4 vCPUs (AMD EPYC), summing to 48 s.", "Gaussian-process model of a hybrid's correction to the bands, 3 runs: 1 to 2 s each on 4 vCPUs (AMD EPYC), summing to 4 s.", "HSE06+SOC single point with band energies, 2 runs (5 atoms, 49 k-points, light settings): 57 s (bands at 23 k-points) and 58 s (bands at 18 k-points) on 16 vCPUs (AMD EPYC).", "BoltzTraP2, band interpolation and Boltzmann transport, 3 runs (5 atoms, 6 bands): from 48 s to 96 s (both of those: 1,250 irreducible k-points) on 4 vCPUs (AMD EPYC), summing to 3.7 min.", "BoltzTraP2, band interpolation and search for valleys (5 atoms, 6 bands, 488 irreducible k-points): 28 s on 4 vCPUs (AMD EPYC).", "Together these used 87 vCPU-minutes."]}}